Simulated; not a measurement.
{"material": "HfO2 with Sr on 6.25% of the cation sites and compensating vacancies on 3.12% of the O sites, as a (111) film at -2% biaxial strain", "series": ["HfO2 with n Sr on cation sites and n anion vacancies, in a cell of 32 formula units, as a (111) film at -2% strain: the number n changes", "Fluorite oxides with 2 Sr on cation sites and 2 anion vacancies, in a cell of 32 formula units, as a (111) film at -2% strain: the host changes", "HfO2 with 2 Sr on cation sites and 2 anion vacancies, in a cell of 32 formula units, as a (111) film: the strain changes", "HfO2 with 2 X on cation sites and 2 anion vacancies, in a cell of 32 formula units, as a (111) film at -2% strain: the element X changes"], "method": "Plane-wave PAW DFT in our DFT code, with static nuclei, in a neutral periodic cell of 32 formula units, Hf30Sr2O62. Structures were searched with the learned potential PET-MAD, which also proposed the steps, and relaxed on r²SCAN+rVV10's forces at the k-point (¼, ¼, ¼). Values in r²SCAN, PBEsol and LDA are each relaxed again in that functional, on its own lattice, and HSE06's are single points on the r²SCAN+rVV10 structures. Energies, gaps and charges are taken on four k-points that include Γ, after a search for lower electronic states, which also tries spin in the main method, and in the others if the gap is narrow. A gap is between the last filled and the first empty level there, a defect's included. The smooth cutoff is centred at 570 eV, or 510 eV in HSE06. The film is a bulk cell with no surfaces, whose plane is held at this strain from the same composition's stress-free polar phase (positive is tensile). It can stretch and shear out of that plane. The polar phase's long axis is a, its polar and spacer layers alternate along b, and its polar axis is c. Space groups are those of the pure oxides. Each phase was tested for a plateau by relaxing its atoms further, towards 0.001 eV/Å, and then its cell if they moved, and any fall of over 0.5 meV per formula unit was kept. The cations are in one fixed quasi-random arrangement. Coordinations are Hoppe's effective ones, with their weighted bond lengths. PET-MAD tried each compensating vacancy or guest anion on each site in turn, separately in each stress-free phase. With several such vacancies that reaches only a few of their arrangements, so a phase's lowest one may lie several to tens of meV per formula unit under the one that is given. The search for the tetragonal phase leans against forms in which Hf and Zr lose their eighth bond, and of two searches for a sevenfold phase, one that keeps it whole is preferred to one that half collapses. Each rival phase is clamped to the same plane, in the lowest of the orientations that fit it best. The polar phase has the film's named orientation, and is listed again in its own lowest one, which is the fair match for its rivals. Lattices are in the first one's axes. The orientations that are tried follow the pure phase's shape and symmetry, so with dopants or vacancies an untried one can lie lower. The other methods keep the main one's orientations, which needn't be their lowest, as the functionals differ in how far they favour a denser one. A phase that wasn't found may last in an orientation that fits less well. Two cells' levels are lined up by the mean electrostatic potential at their O atoms. There is no vibrational, surface or interface energy.", "known_errors": ["The checks against measurements give mean differences, for r²SCAN+rVV10 unless another method is named. Our marks were set beforehand. A value's is in brackets, and changes between compositions or stresses have to be within 50% of their size, with 80% going the right way.", "The polar phase's lattice constants, against measured ones of HfO2 with Ce, Y or Zr and of ZrO2: 0.6% off on 16 values (mark 1%). This met our marks.", "The HSE06 gap, against a film of Hf0.5Zr0.5O2: 6% too high on 1 value (mark 10%). This met our marks.", "The tetragonal phase's energy over the monoclinic's at 0 K, against the heats of that change in hot HfO2 and ZrO2: 28% too high on 2 values (mark 30%); the change is 98% off. This missed our marks.", "Whether the dopants with which one lab found a high remanent polarisation (Y, La, Sr, Ba, Nd, Sm and Er) favour polar over monoclinic HfO2, at 6.25%, more than those with a low one (Al, Ga, In, Mg, Co and Ni): 42 of 42 pairs go the right way. This met our marks. The order within either group wasn't tested.", "Which way HfO2's phases move with more Y, Sr, Ba, Mg or Ce, against experiment: 5 of 6 go the right way. This met our marks. The wrong one is Mg's.", "Other dopants weren't checked, nor the effects of vacancies or strain.", "VASP's r²SCAN+rVV10 differs by 6% on 23 energies (of 36 meV per formula unit on average).", "In undoped crystals, on 33 energies (of 47 meV per formula unit on average), the differences from the RPA are 6% for r²SCAN+rVV10, 33% for r²SCAN, 13% for PBEsol, 35% for LDA and 50% for HSE06.", "A doped cell's stress-free phases are searched twice, the second time harder. So a lower form may remain.", "Another quasi-random arrangement of the dopants changed 84 energies between phases by 24% on average, and 28 meV per formula unit at most."], "doubts": ["Some of these results are doubtful; see the notes after them."], "energy_over_the_polar_phase_meV_per_formula_unit": {"tetragonal (P4₂/nmc)": {"r²SCAN+rVV10": -34.7, "r²SCAN": -32.7, "PBEsol": -34.4, "LDA": -40.1, "HSE06": -43.3, "methods_agree_on_the_sign": "yes"}, "best-oriented polar": {"r²SCAN+rVV10": 0.0, "r²SCAN": 0.0, "PBEsol": 0.0, "LDA": 0.0, "HSE06": 0.0, "methods_agree_on_the_sign": "too close to tell"}}, "lowest_of_these": {"r²SCAN+rVV10": "tetragonal", "r²SCAN": "tetragonal", "PBEsol": "tetragonal", "LDA": "tetragonal", "HSE06": "tetragonal", "note": "In r²SCAN+rVV10 a cell that isn't counted as its phase lies lower still: the antipolar start's end."}, "changes": {"from": "HfO2 with Sr on 6.25% of the cation sites and compensating vacancies on 3.12% of the O sites, as a (111) film at 0% biaxial strain", "the tetragonal (P4₂/nmc) phase's energy over that of the polar phase in the film's named orientation, in meV per formula unit": {"methods_agree_on_the_sign": "yes among these, but there is no value in r²SCAN and PBEsol", "note": "In the other case the tetragonal cell has lost many of its eighth bonds. Its record lists a further doubt on this."}, "the best-oriented polar phase's energy over that of the polar phase in the film's named orientation, in meV per formula unit": {"r²SCAN+rVV10": 0.0, "r²SCAN": 0.0, "PBEsol": 0.0, "LDA": 0.0, "HSE06": 0.0, "methods_agree_on_the_sign": "too close to tell"}, "the polar phase's gap, in eV": {"r²SCAN+rVV10": 0.22, "r²SCAN": 0.21, "PBEsol": 0.21, "LDA": 0.22, "HSE06": 0.24, "methods_agree_on_the_sign": "yes"}, "the polar phase's last filled and first empty levels, in eV": {"HSE06": [0.0, 0.24]}}, "phases": {"polar orthorhombic (Pca2₁)": {"search": "PET-MAD relaxed 17 starts, of which 17 kept this phase, and r²SCAN+rVV10 refined 1.", "r²SCAN+rVV10": {"a_b_c_A": [5.22, 4.992, 5.071], "angles_deg": [88.3, 88.4, 88.5], "volume_per_cation_site_A3": 33.0, "by_element": {"Sr": {"coordination": 6.4, "bond_A": 2.445, "bader_charge_e": 1.59}, "Hf": {"coordination": 6.5, "bond_A": 2.11, "bader_charge_e": 2.71}, "O": {"coordination": 3.3, "bond_A": 2.113, "bader_charge_e": -1.36}}, "mean_anion_shifts_from_fluorite_A": {"tetragonal_along_a": 0.348, "polar_along_c": 0.278, "antipolar_along_c": 0.278}, "mean_stress_in_the_plane_GPa": -7.5, "rms_shift_from_the_pure_phase_A": 0.19}, "r²SCAN": {"a_b_c_A": [5.234, 5.008, 5.09], "angles_deg": [88.3, 88.4, 88.5]}, "PBEsol": {"a_b_c_A": [5.216, 4.997, 5.073], "angles_deg": [88.2, 88.3, 88.4]}, "LDA": {"a_b_c_A": [5.169, 4.955, 5.027], "angles_deg": [88.2, 88.4, 88.4]}, "gap_eV": {"r²SCAN+rVV10": 4.3, "r²SCAN": 4.35, "PBEsol": 3.81, "LDA": 3.78, "HSE06": 5.43}, "lowest_sites_found": [{"what": "anion vacancy", "bonded_sites": ["Hf", "Hf", "Sr"], "nearest_dopant_A": 2.0, "nearest_vacancy_A": 6.8}, {"what": "anion vacancy", "bonded_sites": ["Hf", "Hf", "Sr"], "nearest_dopant_A": 2.1, "nearest_vacancy_A": 6.8}]}, "monoclinic (P2₁/c)": {"search": "PET-MAD relaxed 18 starts, of which 16 kept this phase, and r²SCAN+rVV10 refined 1.", "not_found": "In r²SCAN+rVV10 it relaxed to a structure nearer to the tetragonal phase. It ended 0.34 Å rms from the pure tetragonal phase, with 3 atoms over 0.7 Å from its sites, and 18% of the way to the antipolar phase. That end lies at -2.5 meV per formula unit from the polar phase."}, "antipolar orthorhombic (Pbca)": {"search": "PET-MAD relaxed 6 starts, of which 0 kept this phase, and r²SCAN+rVV10 refined 1.", "not_found": "In r²SCAN+rVV10 it distorted past our own limits for counting it as that phase. It ended 0.35 Å rms from the pure antipolar phase, with 6 atoms over 0.7 Å from its sites, and 23% of the way to another variant of it. That end lies at -42.9 meV per formula unit from the polar phase."}, "tetragonal (P4₂/nmc)": {"search": "PET-MAD relaxed 19 starts, of which 17 kept this phase, and r²SCAN+rVV10 refined 2.", "r²SCAN+rVV10": {"a_b_c_A": [5.167, 5.078, 5.085], "angles_deg": [87.2, 88.8, 88.1], "volume_per_cation_site_A3": 33.29, "by_element": {"Sr": {"coordination": 7.3, "bond_A": 2.491, "bader_charge_e": 1.6}, "Hf": {"coordination": 6.6, "bond_A": 2.122, "bader_charge_e": 2.72}, "O": {"coordination": 3.3, "bond_A": 2.13, "bader_charge_e": -1.37}}, "mean_stress_in_the_plane_GPa": -3.5, "rms_shift_from_the_pure_phase_A": 0.41, "share_of_Hf_and_Zr_with_eight_bonds_of_those_that_vacancies_allow": 0.22}, "r²SCAN": {"a_b_c_A": [5.183, 5.094, 5.1], "angles_deg": [87.2, 88.8, 88.1]}, "PBEsol": {"a_b_c_A": [5.164, 5.077, 5.083], "angles_deg": [87.2, 88.8, 88.1]}, "LDA": {"a_b_c_A": [5.116, 5.029, 5.037], "angles_deg": [87.3, 88.8, 88.2]}, "gap_eV": {"r²SCAN+rVV10": 4.64, "r²SCAN": 4.67, "PBEsol": 4.1, "LDA": 4.08, "HSE06": 5.79}, "last_filled_and_first_empty_levels'_shifts_from_the_polar_phase_eV": {"HSE06": [0.09, 0.44]}, "lowest_sites_found": [{"what": "anion vacancy", "bonded_sites": ["Hf", "Hf", "Hf", "Sr"], "nearest_dopant_A": 2.0, "nearest_vacancy_A": 3.2}, {"what": "anion vacancy", "bonded_sites": ["Hf", "Hf", "Hf", "Sr"], "nearest_dopant_A": 2.1, "nearest_vacancy_A": 3.2}]}, "best-oriented polar": {"search": "PET-MAD relaxed 22 starts, of which 22 kept this phase, and r²SCAN+rVV10 refined 4.", "r²SCAN+rVV10": {"a_b_c_A": [5.22, 4.992, 5.071], "angles_deg": [88.3, 88.4, 88.5], "volume_per_cation_site_A3": 33.0, "by_element": {"Sr": {"coordination": 6.4, "bond_A": 2.445, "bader_charge_e": 1.59}, "Hf": {"coordination": 6.5, "bond_A": 2.11, "bader_charge_e": 2.71}, "O": {"coordination": 3.3, "bond_A": 2.113, "bader_charge_e": -1.36}}, "mean_stress_in_the_plane_GPa": -7.5}, "r²SCAN": {"a_b_c_A": [5.234, 5.008, 5.09], "angles_deg": [88.3, 88.4, 88.5]}, "PBEsol": {"a_b_c_A": [5.216, 4.997, 5.073], "angles_deg": [88.2, 88.3, 88.4]}, "LDA": {"a_b_c_A": [5.169, 4.955, 5.027], "angles_deg": [88.2, 88.4, 88.4]}, "gap_eV": {"r²SCAN+rVV10": 4.3, "r²SCAN": 4.35, "PBEsol": 3.81, "LDA": 3.78, "HSE06": 5.43}, "last_filled_and_first_empty_levels'_shifts_from_the_polar_phase_eV": {"HSE06": [0.0, 0.0]}}, "non-polar orthorhombic (Pbcn)": {"not_found": "It wasn't found without stress, so it wasn't tried as a film."}}, "r²SCAN+rVV10_structure_of_the_polar_phase": {"cell_A": [[10.437, 0.14, 0.156], [0.132, 9.982, 0.156], [0.132, 0.14, 10.14]], "fractional_positions": {"Sr": "0.9958 0.9806 0.9986; 0.2518 0.4896 0.2408", "Hf": "0.0185 0.0116 0.4991; 0.9817 0.2460 0.2462; 0.9801 0.2465 0.7497; 0.0115 0.5204 0.0024; 0.0217 0.5091 0.4995; 0.9942 0.7456 0.2575; 0.9862 0.7340 0.7304; 0.2327 0.0192 0.2531; 0.2325 0.0086 0.7485; 0.2567 0.2322 0.9787; 0.2654 0.2385 0.5049; 0.2333 0.5108 0.7527; 0.2695 0.7491 0.0005; 0.2711 0.7421 0.4966; 0.5164 0.0103 0.0003; 0.5195 0.0063 0.5029; 0.4937 0.2282 0.2587; 0.4817 0.2423 0.7461; 0.5016 0.5052 0.9936; 0.5145 0.5109 0.4999; 0.4847 0.7424 0.2501; 0.4825 0.7441 0.7483; 0.7448 0.0125 0.2463; 0.7355 0.0162 0.7486; 0.7638 0.2465 0.0005; 0.7697 0.2425 0.4996; 0.7504 0.5164 0.2667; 0.7309 0.5109 0.7544; 0.7411 0.7352 0.0180; 0.7663 0.7463 0.5068", "O": "0.1425 0.1678 0.1320; 0.1173 0.1575 0.3771; 0.1273 0.1460 0.6240; 0.1216 0.1608 0.8664; 0.0444 0.4193 0.1766; 0.1789 0.4065 0.4522; 0.0632 0.4207 0.6921; 0.1854 0.4218 0.9463; 0.1189 0.6748 0.1129; 0.1235 0.6529 0.3792; 0.1337 0.6471 0.6206; 0.1117 0.6557 0.8685; 0.0680 0.9258 0.2249; 0.1936 0.9229 0.4469; 0.0597 0.9151 0.6976; 0.1982 0.9160 0.9259; 0.3838 0.1277 0.1215; 0.3707 0.1077 0.3726; 0.3842 0.1053 0.6237; 0.3700 0.1002 0.8692; 0.4298 0.3420 0.4285; 0.3112 0.3375 0.6837; 0.4219 0.3428 0.9174; 0.3938 0.6323 0.1133; 0.3813 0.6136 0.3790; 0.3804 0.6044 0.6273; 0.3623 0.6107 0.8723; 0.3253 0.8582 0.1766; 0.4390 0.8468 0.4278; 0.3182 0.8406 0.6772; 0.4457 0.8450 0.9251; 0.6319 0.1409 0.1259; 0.6260 0.1438 0.3774; 0.6317 0.1499 0.6236; 0.6117 0.1469 0.8765; 0.4826 0.3985 0.1662; 0.6739 0.4066 0.4258; 0.5668 0.4155 0.6847; 0.6745 0.4142 0.9316; 0.6291 0.6172 0.1359; 0.6254 0.6514 0.3794; 0.6310 0.6464 0.6283; 0.6128 0.6496 0.8797; 0.5873 0.8961 0.1669; 0.6891 0.9113 0.4240; 0.5717 0.9117 0.6783; 0.7034 0.9148 0.9296; 0.8774 0.1239 0.1296; 0.8711 0.1052 0.3763; 0.8831 0.1089 0.6234; 0.8564 0.1235 0.8664; 0.7918 0.3453 0.1810; 0.9259 0.3512 0.4225; 0.8133 0.3458 0.6731; 0.9230 0.3610 0.9234; 0.8760 0.6131 0.1296; 0.8732 0.6147 0.3802; 0.8795 0.6012 0.6283; 0.8659 0.6474 0.8827; 0.8361 0.8524 0.1598; 0.9390 0.8377 0.4494; 0.8169 0.8433 0.6841"}}, "notes_on_the_results": {"doubts": ["The cell that is listed as tetragonal is so only on average. It has distorted with the cell's own period, and only 22% of the Hf and Zr that could have eight bonds keep them. An undistorted tetragonal phase would lie higher."]}, "run_times": ["one phase's search with PET-MAD, and its r²SCAN+rVV10 relaxations in our DFT code, 5 runs (94 atoms): 1,306 to 2,548 s each on 4 vCPUs (AMD EPYC).", "one phase's search with PET-MAD, and its r²SCAN+rVV10 relaxations in our DFT code, 5 runs (94 atoms): 1,791 to 3,249 s each on 8 vCPUs (AMD EPYC).", "tighter r²SCAN+rVV10 relaxations of the phases in our DFT code, 4 runs (94 atoms): 67 to 101 s each on 8 vCPUs (AMD EPYC 9755, Intel Xeon).", "one phase's r²SCAN+rVV10 relaxations in our DFT code as a clamped film, with starts and steps from PET-MAD, 5 runs (94 atoms): 156 to 696 s each on 8 vCPUs (AMD EPYC 9755, Intel Xeon, Intel Xeon Platinum 8488C).", "r²SCAN+rVV10 single points in our DFT code, with a search for lower electronic states and Bader charges (94 atoms): 1,934 s on 8 vCPUs (AMD EPYC 9755).", "the phases, bands and saddle relaxed again in r²SCAN, in our DFT code, with steps from PET-MAD (94 atoms): 2,079 s on 8 vCPUs (AMD EPYC 9755).", "tighter r²SCAN relaxations of the phases in our DFT code (94 atoms): 256 s on 8 vCPUs (AMD EPYC 9755).", "r²SCAN single points in our DFT code, with a search for lower electronic states (94 atoms): 686 s on 8 vCPUs (AMD EPYC 9755).", "the phases, bands and saddle relaxed again in PBEsol, in our DFT code, with steps from PET-MAD (94 atoms): 1,536 s on 8 vCPUs (AMD EPYC 9755).", "tighter PBEsol relaxations of the phases in our DFT code (94 atoms): 136 s on 8 vCPUs (AMD EPYC 9755).", "PBEsol single points in our DFT code, with a search for lower electronic states (94 atoms): 228 s on 8 vCPUs (AMD EPYC 9755).", "the phases, bands and saddle relaxed again in LDA, in our DFT code, with steps from PET-MAD (94 atoms): 1,512 s on 8 vCPUs (AMD EPYC 9755).", "tighter LDA relaxations of the phases in our DFT code (94 atoms): 143 s on 8 vCPUs (AMD EPYC 9755).", "LDA single points in our DFT code, with a search for lower electronic states (94 atoms): 239 s on 8 vCPUs (AMD EPYC 9755).", "HSE06 single points in our DFT code, with a search for lower electronic states, 2 runs (94 atoms): 14 to 64 s each on one H100."]}